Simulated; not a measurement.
{"formula": "Au", "space_group": "Fm-3m", "property": "lattice thermal conductivity", "of": {"temperature_K": 600}, "method": {"name": "the phonons' Boltzmann equation with three-phonon, four-phonon and isotope scattering but none by electrons, and wave-like tunnelling between branches, on forces from r²SCAN", "program": "The DFT code, phono3py 4.13 and FourPhonon 1.3, with our own scripts for the force constants", "known_error": "In our tests near 300 K, some in PBEsol, crystals that were too anharmonic for this method or had imaginary modes came out at 0.3 to 4 times the measured value."}, "notes": ["In r²SCAN the crystal has no gap, or one of under 0.1 eV. Heat that electrons carry, which is most of a good metal's, is left out, and so is their scattering of phonons. In our test, InAs, InSb and black phosphorus, whose calculated gaps are under 0.1 eV, came within 13% of their measured conductivities. Cu, TiC and θ-TaN came within 15% of the lattice's part in published calculations that have that scattering, but W was 4 times as high. Al was about 2 to 3.5 times as high as published even without it.", "The supercells' electrons are smeared by 0.2 eV, which weakens any anomaly that comes from the Fermi surface.", "Wavevectors q are in the reciprocal axes of the conventional cell.", "The values leave out spin–orbit coupling."], "caution": "Some of these results are doubtful; see the notes after them.", "structure": {"cell": {"a": 4.124}, "sites": [["Au", "4a", 0, 0, 0]], "relaxed_in": "r²SCAN", "starting_structure": "a measured one from the Crystallography Open Database"}, "values": {"conductivity_W_per_m_K": null}, "ground_state": {"method": "r²SCAN", "program": "dft", "energy_above_hull_meV_per_atom": 0, "magnetic_order": "none"}, "notes_on_the_results": {"notes": ["The conductivity isn't settled at 600 K, since in displacements as large as thermal motion's the cubic forces are 37.4% of the harmonic ones, and we trust this perturbation theory only up to 30%. The fitted force constants give no imaginary phonon.", "Its phonons' widths are on average 19.7% of their frequencies, counting none as over 100%, where we trust this perturbation theory only up to 8%. The solution itself came to 0.75 W/(m K), as a mean over directions. That and the figures below may be far off, and count as no values. In our tests, crystals that were too anharmonic mostly came out at 0.4 to 0.9 times their measured conductivities, but CuI at 4 times. The force constants were fitted to the forces in 66 randomly displaced supercells.", "The heat capacity is 2.35 MJ/(m³ K). In displacements as large as classical thermal motion's, the cubic forces are 37% of the harmonic ones. The strongest bonds set that figure, which says little of a loosely held atom. Over all the modes, most of which carry little heat, the phonons' widths are on average 19.7% of their frequencies. Four-phonon collisions make 31% of the scattering of those that carry the heat.", "Half of the heat is carried by phonons below 51 cm⁻¹, and nine tenths below 97, in a spectrum that reaches 143. Half is carried by free paths of over 1.2 nm, in modes that hold 7.5% of the heat capacity. Half is carried by phonons that are faster than 1.4 km/s, and half by those that live longer than 0.74 ps. These medians follow whichever modes still carry the heat, so more scattering can raise them.", "By frequency, in steps of 20 cm⁻¹ from zero, the shares of the heat are 14, 23, 23, 18, 14 and 6%, with 3% above 120. By branch, counted from the lowest at each wavevector, they are 20, 35 and 45%.", "These are the 8 modes with the largest shares of the heat on this mesh of 29,791 wavevectors, each with its number of equivalent wavevectors, its frequency, speed and lifetime, and their joint share: branch 3 at q = (1/31, 1/31, 1/31), ×8, 15 cm⁻¹, 3.2 km/s, 23 ps, 4.1%; branch 3 at q = (2/31, 0, 0), ×6, 16 cm⁻¹, 3.0 km/s, 35 ps, 3.9%; branch 3 at q = (3/31, 1/31, 1/31), ×24, 27 cm⁻¹, 3.1 km/s, 9.9 ps, 3.4%; branch 3 at q = (2/31, 2/31, 0), ×12, 23 cm⁻¹, 3.1 km/s, 12 ps, 2.2%; branch 3 at q = (4/31, 2/31, 0), ×24, 36 cm⁻¹, 3.0 km/s, 5.7 ps, 1.7%; branch 3 at q = (3/31, 3/31, 1/31), ×24, 36 cm⁻¹, 3.0 km/s, 5.0 ps, 1.5%; branch 3 at q = (5/31, 3/31, 1/31), ×48, 47 cm⁻¹, 2.9 km/s, 2.4 ps, 1.3%; branch 3 at q = (5/31, 1/31, 1/31), ×24, 41 cm⁻¹, 2.9 km/s, 4.6 ps, 1.2%. The modes nearest Γ also stand for the longer waves that the mesh misses, so their shares, and those of the lowest frequencies, depend on the mesh. The four-phonon rates are sampled at random, so the lifetime and share of a mode that is scattered mostly that way can be far off.", "It would be 48% higher without four-phonon scattering, the same with one isotope of each element, and 4% lower by relaxation times, which treat every collision as resisting the flow. Tunnelling between modes gives 11% of it, or 0.08 W/(m K), which is left out of the shares of the heat above. Tunnelling isn't calculated again for any figure in grains, with one isotope or without four-phonon scattering. Our own correction for the longest sound waves, which phono3py's mesh samples poorly, gives 4% of the conductivity. In grains of 100 nm, whose walls scatter every phonon, it is 0.70 W/(m K), or 93% as much.", "At 600 K its phonons are strongly damped. Heat then also shifts their frequencies, which is left out, and can change the value by a third or more.", "A separate calculation of its harmonic spectrum, by frozen waves, found no imaginary mode at its own wavevectors."]}, "run_times": {"this_property": ["Drawing of randomly displaced supercells: 1 s on 4 vCPUs (AMD EPYC).", "r²SCAN single point, 66 runs: from 8 s (16 atoms, 75 k-points) to 1.9 min (30 atoms, 98 k-points) on 16 vCPUs, summing to 41 min.", "r²SCAN single point, 4 runs: from 68 s to 86 s (both of those: 19 atoms, 45 k-points) on 4 vCPUs (Intel Xeon), summing to 5.0 min.", "phono3py and FourPhonon, phonon Boltzmann transport with three-phonon scattering and randomly sampled four-phonon processes, after a fit of force constants to given forces (1 atom, 29,791 three-phonon q-points): 4.8 min on 16 vCPUs (AMD EPYC).", "Together these used 13 vCPU-hours."]}}